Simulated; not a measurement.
{"formula": "Rb3Mg2SnCl9", "space_group": "P-3m1", "property": "refractive index and optical absorption", "method": {"name": "r²SCAN+rVV10 by independent particles, moved to HSE06's gap, without excitons, local fields, phonons or spin–orbit coupling", "program": "dft", "known_error": "In our tests on 54 crystals with direct gaps over 1.2 eV, it missed the refractive index measured below the gap by 3% on average, while Abbe numbers were about a quarter too high, and absorption near the edge was often only half the measured."}, "notes": ["The onsets rest on HSE06's gap, which is too narrow in such halides, and leave out excitons, which lower a real edge and so take back part of that error. In our tests on five, that gap lay from 1.5 eV under the measured edge of absorption to 0.3 above it.", "The remaining notes are on the crystal's structure and ground state.", "The gap of a halide in r²SCAN+rVV10 is typically 25 to 35% too narrow, by our tests."], "caution": "Some of these results are doubtful; see the notes after them.", "values": {"refractive_index_at_long_wavelengths": 1.78, "electronic_permittivity": 3.16, "refractive_index_at_589_nm": 1.82, "refractive_index_at_589_nm_by_polarisation": {"across c": 1.82, "along c": 1.83}, "birefringence_at_long_wavelengths": 0.009, "birefringence_at_589_nm": 0.008, "abbe_number": 25, "onset_of_direct_absorption_at_1_per_μm_eV": 4.46, "onset_above_band_gap_eV": 0.42, "onset_of_direct_absorption_at_10_per_μm_eV": 4.47, "direct_absorption_at_589_nm_per_μm": 0, "efficiency_of_an_ideal_solar_cell_0.5_μm_thick_by_direct_absorption_percent": 0.0}, "structure": {"cell": {"a": 7.248, "c": 8.997}, "sites": [["Rb", "1a", 0, 0, 0], ["Rb", "2d", "1/3", "2/3", 0.3273], ["Mg", "2d", "1/3", "2/3", 0.8475], ["Sn", "1b", 0, 0, 0.5], ["Cl", "3e", 0.5, 0, 0], ["Cl", "6i", 0.1748, 0.8252, 0.6842]], "relaxed_in": "r²SCAN+rVV10", "starting_structure": "a calculated one from the Alexandria database"}, "ground_state": {"method": "r²SCAN+rVV10", "program": "dft", "energy_above_hull_meV_per_atom": 33, "magnetic_order": "none"}, "notes_on_the_results": {"notes": ["Every transition is moved up by 0.51 eV, which makes the least direct gap 4.46 eV, as in HSE06. The band gap in HSE06 is 4.03 eV, and without phonons nothing is absorbed between the two.", "The transition across r²SCAN+rVV10's least direct gap, at M, is allowed: its Kane energy 2|p|²/m is 2.37 eV, as a mean over polarisations (3.6 across c and 0.01 along c).", "Up to 11 eV, the mean ε₂, smoothed by 0.1 eV, has 5 peaks, of which the lowest in energy and the most prominent are 2.4 at 4.7 eV, 2.2 at 5.5 eV, 1.9 at 6.3 eV and 4.9 at 9.6 eV.", "Spin–orbit coupling, which is left out, narrows the least direct gap by 0.06 eV, and may move the onsets by as much."]}, "run_times": {"this_property": ["HSE06 single point with band energies (15 atoms, 18 k-points, bands at 2 k-points): 28 s on 16 vCPUs (Intel Xeon).", "r²SCAN+rVV10 single point with independent-particle optics (15 atoms, 4×4×4 k-mesh, 136 bands, k·p interpolation between the k-points): 72 s on 4 vCPUs (Intel Xeon).", "r²SCAN+rVV10 single point with independent-particle optics (15 atoms, 4×4×4 k-mesh, 1 k-point for the optics, 37 empty bands): 36 s on 4 vCPUs (Intel Xeon).", "Together these used 15 vCPU-minutes."]}}